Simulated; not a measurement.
{"formula": "Ta4Mo2Ga3C3", "space_group": "C2/c", "property": "orbital make-up of the electronic states", "method": {"name": "r²SCAN, with Löwdin's projections of the states", "program": "our DFT code", "known_error": "In our tests on 61 crystals, our DFT code and VASP agreed within 0.05 eV on a centre and 1 point on a share nine times in ten, but another choice of orbitals often changes a share by 10 to 60% of itself, and typically moves a centre by 0.1 eV, or by 0.3 for an early metal's d and 0.7 for a metal's p."}, "notes": ["Our DFT code projects the states on free atoms' orbitals, made orthogonal by Löwdin's method, and our own script averages over energy, so counts and shares are approximate.", "A shell's centre is the mean energy of the middle 80% of its filled states, over all its element's atoms, and its marks are the means around their 10% and 90% points. Its count includes its share of the bonds, so a formally empty shell has one too.", "Energies are from the Fermi level, and states are counted down to −17 eV. A shell may have gaps between its marks, so its centre is a mean and needn't be a level. Weight in a distant band can pull a mark far out, and the centre too.", "Densities of states are of both spins, and are converged to about 5%, except beside narrow peaks and in dips. Those at the Fermi level are averaged over about 0.1 eV, so beside a steep edge they take in its tail.", "The rest of the states lies in shells that aren't named, such as most elements' outer s, or in no orbital, as between the atoms. Most metals' empty p shells aren't projected on, so their neighbours' counts and shares take in part of that weight.", "These states are calculated without spin–orbit coupling, which would split Ta 5d."], "values": {"filled_shells": {"Ta 5d": {"electrons_per_atom": 3.9, "centre_eV": -3.77, "lower_mark_eV": null, "upper_mark_eV": -0.8}, "Mo 4d": {"electrons_per_atom": 5.2, "centre_eV": -3.42, "lower_mark_eV": -7.7, "upper_mark_eV": -0.6}, "Ga 4s": {"electrons_per_atom": 1.1, "centre_eV": -6.96, "lower_mark_eV": -9.5, "upper_mark_eV": -3.9}, "Ga 4p": {"electrons_per_atom": 2.2, "centre_eV": -3.57, "lower_mark_eV": -8.0, "upper_mark_eV": -1.4}, "C 2p": {"electrons_per_atom": 3.2, "centre_eV": -5.49, "lower_mark_eV": -7.1, "upper_mark_eV": -3.6}}, "states_at_the_fermi_level_per_eV_per_atom": 0.41, "mean_states_per_eV_per_atom_in_ranges_from_the_fermi_level": {"−1.5 to 0 eV": 0.34, "−0.3 to 0 eV": 0.37, "0 to 0.3 eV": 0.47, "0 to 1.5 eV": 0.48}, "shares_at_the_fermi_level_percent": {"Mo 4d": 41, "Ta 5d": 39, "Ga 4p": 8, "C 2p": 6, "Ga 4s": 2, "the rest": 3}, "states_at_the_fermi_level_per_eV_per_atom_of_its_element": {"Ta 5d": 0.48, "Mo 4d": 1.01, "Ga 4s": 0.04, "Ga 4p": 0.14, "C 2p": 0.093}}, "structure": {"cell": {"a": 9.331, "b": 5.391, "c": 13.606, "beta": 103.26}, "sites": [["Ta", "8f", 0.114, 0.0879, 0.0916], ["Ta", "8f", 0.2216, 0.0808, 0.4085], ["Mo", "8f", 0.0514, 0.4197, 0.9138], ["Ga", "4e", 0, 0.8945, 0.25], ["Ga", "8f", 0.1554, 0.4279, 0.2512], ["C", "4c", 0.25, 0.25, 0], ["C", "8f", 0.0857, 0.2428, 0.5001]], "relaxed_in": "r²SCAN", "starting_structure": "a calculated one from the Open Quantum Materials Database"}, "ground_state": {"method": "r²SCAN", "program": "our DFT code", "energy_above_hull_meV_per_atom": 70, "magnetic_order": "none"}, "notes_on_the_results": {"notes": ["Part of Ta 5d lies far down, among the s bands, which pull its lower mark down to −8.8 eV, so that isn't given as a value.", "Within 1.5 eV of the Fermi level the density of states, per eV and atom and averaged over about 0.1 eV, is highest (0.53) at +0.50 eV. Within 1.5 eV of the Fermi level it is lowest (0.26) at −1.25 eV."]}, "run_times": {"this_property": ["Our DFT code, r²SCAN single point with density of states (24 atoms, 8×8×8 k-mesh, 15×15×15 k-mesh for the density of states): 15 min on 16 vCPUs (Intel Xeon)."]}}